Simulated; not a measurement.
{"formula": "Tl3Nd2DyS6", "space_group": "C2/m", "property": "refractive index and optical absorption", "method": {"name": "r²SCAN+rVV10 by independent particles, moved to HSE06's gap, without excitons, local fields, phonons or spin–orbit coupling", "program": "our DFT code", "known_error": "We have no test with 4f electrons held in the core, and in our tests on 54 other crystals with direct gaps over 1.2 eV, it missed the refractive index measured below the gap by 3% on average."}, "notes": ["If p, d or f levels of Tl form a band edge, spin–orbit coupling mixes them, which can brighten a weak or forbidden transition, though not one that parity forbids, and can shrink the spread between polarisations. The 4f electrons of Nd and Dy are held in the core, so every transition from or to them is missing, and the real crystal can absorb light below these onsets.", "The onsets share the error of HSE06's gap. In our tests on six semiconductors with 4f electrons in the core, HSE06's gap was narrower than the measured one, mostly an edge of absorption, by 0.35 eV on average and by up to 0.6.", "Coordinates of k are in the reciprocal axes of the conventional cell.", "The remaining notes are on the crystal's structure and ground state.", "Nd and Dy are calculated as trivalent, with their 4f electrons held in the core, so those moments and levels are left out. Their PAW files are pslibrary's, regenerated with an added f projector that was set by agreement with VASP.", "The gap in r²SCAN+rVV10 is typically 20 to 30% too narrow, by our tests.", "The ground state's values with spin–orbit coupling are our DFT code's without it, plus the changes that VASP finds in r²SCAN, since our DFT code can't add it with our PAW files that hold 4f electrons in the core."], "caution": "Some of these results are doubtful; see the notes after them.", "values": {"refractive_index_at_long_wavelengths": 2.59, "electronic_permittivity": 6.7, "refractive_index_at_589_nm": 2.78, "refractive_index_at_589_nm_by_polarisation": {"along b": 2.76, "along a": 2.76, "perpendicular to the ab plane": 2.82}, "birefringence_at_long_wavelengths": 0.043, "birefringence_at_589_nm": 0.055, "abbe_number": null, "onset_of_direct_absorption_at_1_per_μm_eV": 3.01, "onset_above_band_gap_eV": 0.83, "onset_of_direct_absorption_at_10_per_μm_eV": 3.75, "direct_absorption_at_589_nm_per_μm": 0, "efficiency_of_an_ideal_solar_cell_0.5_μm_thick_by_direct_absorption_percent": 3.1}, "structure": {"cell": {"a": 7.089, "b": 12.275, "c": 7.803, "beta": 107.61}, "sites": [["Tl", "2a", 0, 0, 0], ["Tl", "4g", 0, 0.3322, 0], ["Nd", "4h", 0, 0.1666, 0.5], ["Dy", "2d", 0, 0.5, 0.5], ["S", "4i", 0.2449, 0, 0.7064], ["S", "8j", 0.2301, 0.3381, 0.704]], "relaxed_in": "r²SCAN+rVV10", "starting_structure": "a calculated one from the Alexandria database"}, "ground_state": {"method": "r²SCAN+rVV10", "program": "our DFT code", "energy_above_hull_meV_per_atom": 3, "magnetic_order_without_4f_moments": "none"}, "notes_on_the_results": {"notes": ["Every transition is moved up by 0.40 eV, which makes the least direct gap 2.67 eV, as in HSE06. The band gap in HSE06 is 2.18 eV, and without phonons nothing is absorbed between the two.", "The transition across r²SCAN+rVV10's least direct gap, at the zone-boundary point k = (0, 0, 0.5), is weak: its Kane energy 2|p|²/m is 0.09 eV, as a mean over polarisations. That is summed over the 2 transitions within about 0.03 eV of the lowest. The first transition at that point whose mean Kane energy is 1 eV or more lies 1.17 eV higher.", "Direct absorption that is under 1 per μm, but can still matter in a thick piece, begins at the least direct gap of 2.67 eV.", "Some polarisation reaches 1 per μm at 2.98 eV, and at 3.12 eV all of them do, a spread of 0.14 eV. The first polarisation lies nearly perpendicular to the ab plane and the last along b, 90° apart.", "Up to 10 eV, the mean ε₂, smoothed by 0.1 eV, has peaks of 12 at 4.4 eV, 14 at 5.0 eV and 3.4 at 8.1 eV.", "The mean index rises by 0.1663 from 656 to 486 nm, for an Abbe number of 10.7, which doesn't count, since the crystal absorbs at or near those wavelengths.", "Sunlight (AM1.5G) offers 10.9 mA/cm² above the band gap of 2.18 eV, of which a film 500 nm thick on a mirror, with no reflection at its front, absorbs 1.9 by direct transitions. With only the radiative loss of a perfect absorber with that gap, a film's efficiency would be 3.1%. With so indirect a gap a real film also absorbs with a phonon's help, as silicon does, and could be far more efficient.", "Spin–orbit coupling, which is left out, narrows the least direct gap by an estimated 0.17 eV, and may move the onsets by as much."]}, "run_times": {"this_property": ["Our DFT code, HSE06 single point with band energies (12 atoms, 30 k-points, bands at 7 k-points): 4.1 min on 16 vCPUs (Intel Xeon).", "Our DFT code, r²SCAN+rVV10 single point with independent-particle optics (12 atoms, 60 k-points, 30-point k-mesh for the optics, 128 bands, k·p interpolation between the k-points): 2.2 min on 4 vCPUs (Intel Xeon).", "Our DFT code, r²SCAN+rVV10 single point with independent-particle optics (12 atoms, 60 k-points, 1 k-point for the optics, 37 empty bands): 36 s on 4 vCPUs (Intel Xeon).", "Together these used 77 vCPU-minutes."]}}